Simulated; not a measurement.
{"material": "amorphous Al₆₉La₃₁ oxide", "family": "silicate glasses and oxynitrides", "design": {"base": "Al", "second": "La", "second_percent": 31, "third": null, "third_percent": 0, "fourth": null, "fourth_percent": 0, "nitrogen": 0}, "nominal_atomic_percent": {"Al": 27.6, "La": 12.4, "O": 60.0}, "method": "One cell of this glass, which learned potentials quenched from the melt and DFT then relaxed. One cell's values scatter about the glass's. Springs kept the hot anions from pairing. So fast a quench leaves more disorder than a real glass has, and the composition may really crystallise or unmix. VASP then calculated the cells in r²SCAN+rVV10 at one k-point, without spin. A cell counts as relaxed if no force is over 0.15 eV/Å. A learned potential proposes how the ions follow a strain or a field, and directions in which it slides are pinned. That can leave one cell's modulus a fifth too high. The moduli are Voigt's averages, an upper bound. Neighbours are counted within 1.32 times the cation's usual distance to its three nearest anions, and their means are over the cations. The mean bond length averages each kind of bond's median. The formation energy is from the elements' crystals and molecules, whose runs had their own cutoff and k-meshes, with no correction. The electrons' responses are plain r²SCAN's. The spectrum is of independent electrons on a finer mesh, with the empty bands raised by HSE06's shift. Tauc's line is fitted where α is 30,000 to 200,000 per cm, and no gap is given where it ends well below the cells' lowest transitions. The index is at 633 nm, from ε∞ in a finite field, with that spectrum's dispersion.", "check_against_measurements": {"summary": "Against measurements on dense films and bulk glasses of oxides and oxynitrides, this method's mean error, and its root-mean-square error in a change, were: density 1% low and 5% (45 cases); Young's modulus 18% low and 21% (29 cases); index 1% high and 3% (34 cases); dielectric constant κ 3% low and 37% (76 cases); Tauc gap 13% low and 23% (31 cases, and 1 with no value). Over amorphous materials of all sorts, they were 1% high and 2% for 50 bond lengths, and 1% high and 13% for 53 coordination numbers. No formation energy or thermal conductivity was compared.", "properties": {"density": {"bar": "met", "least_change_taken_as_resolved": "12%"}, "Young's modulus": {"bar": "missed, with an error in a change of 21% (23% among films), against a bar of 11% and 64% for predicting no change", "least_change_taken_as_resolved": "26%"}, "refractive index": {"bar": "missed, with an error in a change of 4.1% among films, against a bar of 3.5% and 19% for predicting no change", "least_change_taken_as_resolved": "7%"}, "dielectric constant κ": {"bar": "missed, with an error in a change of 37% (45% among films), against a bar of 15% and 90% for predicting no change", "least_change_taken_as_resolved": "45%"}, "Tauc gap": {"bar": "missed, with an error in a change of 23%, against a bar of 9% and 39% for predicting no change", "least_change_taken_as_resolved": "26%"}, "mean bond length": {"bar": "missed, with an error in a change of 2.7% among films, against a bar of 2% and 22% for predicting no change", "least_change_taken_as_resolved": "4%"}, "mean coordination number": {"bar": "missed, with an error in a change of 13% (15% among films), against a bar of 10% and 69% for predicting no change", "least_change_taken_as_resolved": "17%"}}}, "atoms_in_the_cell": {"Al": 28, "La": 12, "O": 60}, "density_g_per_cm3": 4.129, "youngs_modulus_gpa": 94.181, "mean_coordination": 4.95, "mean_bond_length_angstrom": 2.081, "formation_energy_ev_per_atom": -3.387, "static_dielectric_constant": 11.389, "refractive_index": 1.773, "tauc_gap_ev": 6.022, "bulk_modulus_gpa": 73.379, "shear_modulus_gpa": 36.616, "electronic_dielectric_constant": 3.083, "hse06_gap_between_levels_at_gamma_ev": 5.208, "failures": [], "structure_from_the_learned_potential": {"cubic_cell_side_angstrom": 11.054, "positions_angstrom": {"Al": [[8.181, 8.344, 0.305], [10.255, 8.198, 8.806], [5.244, 2.792, 4.056], [4.282, 8.796, 6.103], [4.722, 10.821, 3.366], [7.194, 8.525, 5.792], [7.853, 10.106, 8.191], [4.238, 9.09, 0.962], [1.61, 5.61, 1.139], [2.479, 3.511, 6.943], [1.282, 7.198, 3.148], [0.159, 2.749, 0.269], [6.667, 8.974, 2.69], [9.622, 9.282, 5.975], [6.491, 5.491, 0.583], [3.264, 6.082, 6.98], [7.565, 4.237, 3.122], [10.348, 3.203, 2.929], [1.891, 1.714, 9.266], [0.356, 8.482, 0.287], [1.809, 10.075, 2.515], [0.698, 4.823, 4.949], [6.173, 10.785, 10.352], [6.16, 2.42, 1.145], [10.537, 0.14, 8.002], [9.714, 2.431, 5.873], [3.511, 6.665, 10.246], [5.726, 4.008, 6.991]], "La": [[6.513, 6.972, 8.778], [2.573, 2.499, 2.444], [8.887, 5.325, 6.872], [2.747, 9.735, 9.232], [4.093, 3.485, 9.972], [9.749, 0.059, 2.777], [9.781, 5.438, 10.433], [7.955, 2.473, 9.246], [1.511, 11.042, 5.559], [8.945, 6.77, 3.463], [4.689, 6.318, 3.591], [4.841, 0.951, 7.044]], "O": [[3.744, 7.165, 5.697], [5.717, 2.812, 5.711], [6.768, 1.141, 0.123], [0.86, 3.66, 3.649], [8.015, 10.054, 6.331], [4.002, 4.477, 7.301], [0.833, 8.537, 9.651], [6.63, 2.756, 2.877], [1.361, 0.505, 3.325], [7.131, 9.352, 10.496], [0.973, 0.33, 8.825], [8.426, 8.42, 8.392], [3.522, 6.989, 8.505], [10.379, 9.921, 4.567], [3.205, 9.866, 7.01], [7.715, 6.658, 0.12], [6.419, 5.594, 6.968], [0.525, 7.074, 1.416], [0.554, 9.872, 1.309], [3.522, 10.26, 2.106], [6.747, 3.803, 0.205], [4.424, 2.587, 0.999], [6.584, 5.525, 2.334], [1.824, 8.738, 3.624], [0.503, 4.294, 1.059], [4.273, 1.392, 3.714], [9.553, 2.083, 4.12], [9.167, 4.415, 2.421], [5.358, 8.129, 1.874], [10.064, 3.112, 10.096], [3.074, 8.069, 0.141], [6.341, 10.652, 2.768], [9.034, 0.198, 8.812], [10.371, 6.481, 8.478], [4.533, 9.937, 4.829], [8.057, 4.994, 9.041], [5.852, 8.497, 6.908], [1.941, 5.071, 6.18], [0.177, 6.364, 4.228], [4.19, 4.101, 3.642], [8.832, 7.706, 5.698], [6.735, 8.046, 4.177], [5.126, 5.975, 10.588], [2.519, 6.059, 2.592], [6.381, 11.016, 8.584], [2.53, 5.351, 10.759], [4.608, 10.127, 10.682], [1.735, 2.067, 10.989], [10.664, 1.083, 6.536], [10.664, 9.462, 7.397], [7.868, 5.113, 4.598], [8.308, 8.765, 2.024], [9.779, 8.22, 10.708], [3.552, 1.158, 9.003], [1.902, 3.293, 8.556], [10.554, 4.002, 5.888], [5.752, 2.904, 8.378], [8.44, 2.889, 6.981], [2.696, 1.956, 6.189], [10.548, 1.945, 1.682]]}}, "structure_relaxed_by_dft": {"cubic_cell_side_angstrom": 11.08, "positions_angstrom": {"Al": [[8.204, 8.404, 0.244], [10.3, 8.176, 8.844], [5.275, 2.797, 4.053], [4.268, 8.822, 6.113], [4.718, 10.844, 3.371], [7.19, 8.556, 5.865], [7.879, 10.068, 8.436], [4.227, 9.071, 0.982], [1.601, 5.611, 1.16], [2.521, 3.511, 6.923], [1.285, 7.204, 3.186], [0.165, 2.74, 0.241], [6.673, 8.975, 2.702], [9.6, 9.305, 6.028], [6.465, 5.569, 0.584], [3.253, 6.096, 6.975], [7.619, 4.295, 3.089], [10.376, 3.237, 2.878], [1.93, 1.703, 9.252], [0.362, 8.484, 0.314], [1.799, 10.084, 2.548], [0.7, 4.812, 4.959], [6.166, 10.875, 10.386], [6.151, 2.527, 1.144], [10.552, 0.117, 8.004], [9.723, 2.412, 5.854], [3.476, 6.675, 10.259], [5.756, 3.996, 6.97]], "La": [[6.507, 6.906, 8.753], [2.56, 2.497, 2.456], [8.97, 5.325, 6.893], [2.751, 9.757, 9.261], [4.099, 3.507, 9.975], [9.739, 0.064, 2.772], [9.751, 5.435, 10.486], [7.972, 2.47, 9.241], [1.526, 11.054, 5.608], [8.985, 6.859, 3.521], [4.69, 6.31, 3.62], [4.893, 0.923, 7.056]], "O": [[3.721, 7.198, 5.698], [5.744, 2.776, 5.711], [6.691, 1.229, 0.118], [0.856, 3.67, 3.642], [8.015, 10.04, 6.488], [4.038, 4.501, 7.254], [0.827, 8.59, 9.695], [6.651, 2.824, 2.868], [1.389, 0.491, 3.371], [7.358, 9.592, 10.419], [1.015, 0.344, 8.726], [8.457, 8.352, 8.477], [3.501, 6.982, 8.515], [10.266, 9.868, 4.535], [3.186, 9.863, 7.042], [7.637, 6.753, 0.039], [6.474, 5.572, 6.927], [0.525, 7.077, 1.45], [0.546, 9.877, 1.341], [3.518, 10.25, 2.119], [6.778, 3.886, 0.202], [4.412, 2.728, 1.02], [6.609, 5.588, 2.337], [1.802, 8.755, 3.666], [0.523, 4.263, 1.077], [4.307, 1.41, 3.656], [9.561, 2.127, 4.086], [9.204, 4.465, 2.347], [5.362, 8.122, 1.886], [10.077, 3.127, 10.115], [3.046, 8.08, 0.144], [6.33, 10.652, 2.759], [9.098, 0.193, 8.893], [10.442, 6.453, 8.534], [4.518, 10.026, 4.88], [8.076, 5.0, 9.033], [5.816, 8.505, 6.943], [1.953, 5.07, 6.176], [0.175, 6.363, 4.262], [4.218, 4.124, 3.708], [8.82, 7.709, 5.771], [6.761, 8.11, 4.223], [5.096, 5.991, 10.59], [2.518, 6.064, 2.615], [6.406, 0.013, 8.622], [2.51, 5.36, 10.795], [4.69, 10.042, 10.708], [1.732, 2.041, 10.975], [10.631, 1.018, 6.496], [10.674, 9.452, 7.431], [7.968, 5.141, 4.575], [8.288, 8.77, 1.982], [9.823, 8.166, 10.759], [3.593, 1.12, 9.046], [1.983, 3.289, 8.554], [10.615, 3.956, 5.917], [5.761, 2.927, 8.382], [8.465, 2.885, 6.983], [2.72, 1.936, 6.193], [10.579, 1.942, 1.662]]}}, "run_times": ["melt and quench on the learned potential PET-MAD-S 1.6 (with VASP's single points, to correct its pressure), 6 runs (100 atoms): 3,634 to 6,560 s each on 4 vCPUs (AMD EPYC, Intel Xeon).", "r²SCAN+rVV10 relaxation in VASP, 6 runs (100 atoms): 495 to 1,492 s each on 16 vCPUs (AMD EPYC).", "r²SCAN response to a field in VASP, 4 runs (100 atoms): 1,449 to 2,441 s each on 16 vCPUs (AMD EPYC).", "r²SCAN+rVV10 force constants in VASP, 4 runs (100 atoms): 906 to 1,030 s each on 16 vCPUs (AMD EPYC).", "r²SCAN+rVV10 elastic constants in VASP, 6 runs (100 atoms): 1,264 to 2,963 s each on 16 vCPUs (AMD EPYC, Intel Xeon).", "HSE06 levels in VASP, 4 runs (100 atoms): 144 to 316 s each on 16 vCPUs (AMD EPYC, Intel Xeon).", "r²SCAN optical spectrum in VASP, 4 runs (100 atoms): 714 to 884 s each on 16 vCPUs (AMD EPYC, Intel Xeon)."]}